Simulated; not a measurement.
{"material": "amorphous Si₅₇B₄₃ oxide", "nominal_atomic_percent": {"B": 15.44, "O": 64.09, "Si": 20.47}, "how_its_cells_were_made": "The learned potential PET-MAD-S 1.6 cooled 6 melts of about 103 atoms (starting temperature 4400 to 4500 K) at 120 K/ps, with its pressure corrected to DFT's, to 45% of their starting temperature, and then to 300 K in a few ps. VASP, in r²SCAN+rVV10 without spin, then relaxed each glass's atoms and volume at 0 K. Springs kept the hot anions from pairing. So fast a quench leaves more disorder than a real glass has, and the composition may really crystallise or unmix.", "cell": "Number 1 of 6. One cell's values scatter about the glass's.", "atoms_in_the_cell": {"B": 16, "O": 66, "Si": 21}, "structure": {"method": "A learned potential's quench, last relaxed in r²SCAN+rVV10 by our DFT code.", "cubic_cell_side_angstrom": 11.204, "positions_angstrom": {"B": [[9.85, 4.11, 10.22], [2.73, 4.05, 8.5], [9.4, 4.49, 7.81], [2.34, 3.59, 1.6], [3.31, 8.24, 9.09], [1.48, 3.88, 3.94], [0.56, 9.98, 4.43], [7.81, 9.62, 3.27], [8.24, 0.06, 6.89], [4.47, 7.33, 4.72], [0.62, 9.6, 2.12], [4.15, 9.02, 6.73], [4.6, 9.21, 10.95], [4.23, 7.06, 2.39], [10.27, 10.06, 9.39], [10.38, 6.7, 2.8]], "O": [[7.67, 4.73, 1.81], [10.59, 10.2, 1.99], [6.42, 4.37, 4.11], [9.99, 3.86, 8.88], [1.39, 3.69, 2.59], [4.43, 5.96, 4.77], [2.96, 7.11, 1.93], [5.08, 0.9, 7.93], [4.8, 3.77, 6.1], [7.52, 7.01, 0.38], [0.37, 1.4, 7.12], [2.39, 3.71, 7.23], [2.44, 7.2, 8.92], [1.28, 9.7, 3.29], [0.3, 1.06, 0.75], [2.54, 0.23, 8.12], [0.38, 4.33, 4.63], [8.44, 5.41, 8.05], [5.3, 8.48, 0.69], [7.64, 10.07, 7.21], [9.46, 9.11, 8.82], [9.03, 4.18, 3.98], [7.24, 7.68, 8.14], [3.67, 5.82, 10.82], [5.0, 10.45, 10.57], [4.44, 7.98, 5.91], [7.43, 9.72, 0.05], [1.1, 8.84, 1.09], [7.37, 8.61, 2.44], [1.83, 4.74, 9.26], [8.96, 0.92, 1.27], [6.46, 2.96, 8.87], [7.09, 0.55, 9.62], [9.16, 7.93, 6.44], [7.64, 1.25, 7.19], [9.75, 6.97, 3.99], [0.53, 6.83, 2.68], [8.58, 9.31, 4.34], [3.4, 1.56, 6.02], [7.43, 2.34, 2.88], [10.2, 2.13, 4.98], [9.8, 4.21, 6.54], [4.54, 7.88, 3.48], [9.97, 10.53, 10.63], [6.55, 5.8, 6.31], [7.48, 10.93, 3.1], [3.97, 3.7, 8.99], [3.98, 8.83, 8.08], [4.06, 10.29, 6.25], [0.16, 10.54, 8.72], [8.96, 5.01, 10.72], [3.51, 8.63, 10.39], [5.57, 4.19, 11.09], [0.53, 0.04, 4.9], [2.01, 3.01, 0.42], [5.91, 5.53, 8.84], [10.64, 3.39, 11.08], [6.39, 0.81, 0.96], [1.01, 1.79, 9.57], [5.1, 6.14, 1.85], [11.09, 8.98, 5.05], [1.2, 6.44, 0.05], [3.58, 4.12, 1.74], [9.7, 6.36, 1.67], [2.64, 3.58, 4.58], [9.48, 11.2, 6.32]], "Si": [[7.56, 0.97, 2.08], [7.65, 3.91, 3.2], [6.92, 8.42, 0.9], [2.26, 6.07, 10.09], [7.03, 6.11, 7.82], [3.3, 3.17, 5.99], [6.53, 1.42, 8.38], [0.67, 2.34, 11.04], [6.49, 11.01, 10.9], [1.02, 0.68, 8.41], [1.46, 7.28, 1.42], [10.73, 0.9, 5.84], [9.65, 8.27, 4.95], [10.24, 0.07, 0.82], [5.57, 4.97, 5.33], [10.14, 3.74, 5.05], [4.5, 5.05, 0.78], [3.78, 0.44, 7.11], [8.45, 5.76, 0.86], [8.41, 8.7, 7.66], [5.46, 4.1, 9.46]]}}, "density": {"method": "The volume that VASP's r²SCAN+rVV10 gave after the learned potential's quench.", "known_error": "It was 4% from the measured density (root mean square) in 45 oxide glasses and dense films.", "g_per_cm3": 2.15}, "thermal_conductivity": {"method": "Calculated by the harmonic theory of Allen and Feldman, in r²SCAN+rVV10 without spin, by our plane-wave PAW DFT code. That relaxed the cell's atoms again at its volume, to 0.003 eV/Å, and found its force constants by perturbation theory, at 500 eV and Γ. They were interpolated to 4×4×4 wavevectors, with the long-ranged forces of the Born charges. A mode's diffusivity sums its couplings to the others by the heat flux, and we gave that sum's delta function a Gaussian's standard deviation of 1.7 meV, which is four spacings of the lower half of the modes. The modes have Bose–Einstein statistics, and the structure is frozen at every temperature. Anharmonicity, the long free paths of sound waves, any electrons' heat and a film's interfaces are left out.", "known_error": "It usually reads low, and it failed its check on films. For about 55 bulk oxide glasses at room temperature, it gave a median 0.8 of the measured value, and 0.65 to 1.1 for eight in ten. About a quarter of those were measured as diffusivities, which we multiplied by our own heat capacities. For 19 oxide and nitride films the median was 0.8 too, but that range was 0.5 to 1.6, and it predicted the changes between one laboratory's films no better than assuming none. In–Zn and In–Ga–Zn oxides read 0.45 to 0.75, and no oxide of Hf or Zr could be checked. Other temperatures are nearly unchecked, and the cold values can be much lower still, as Si₃N₄'s was at 100 K.", "at_300_k_w_per_m_k": 0.831, "along_x_y_and_z_at_300_k_w_per_m_k": [0.639, 0.823, 1.03], "by_temperature_w_per_m_k": {"100 K": 0.409, "150 K": 0.564, "200 K": 0.678, "250 K": 0.764, "300 K": 0.831, "400 K": 0.928, "500 K": 0.994, "600 K": 1.04}}, "dielectric_response": {"method": "Perturbation theory in r²SCAN+rVV10 by our DFT code, on a shifted 2×2×2 mesh, with the ions' part from the harmonic modes at Γ. One soft mode can dominate that part in a cell.", "known_error": "These weren't themselves checked against measurements. In 356 oxide cells both constants were a median 2% above those of a method in VASP, whose static constant erred by about 25% against measured oxides. That one was 1.6 to 1.8 times too high for five of nine films with much La or Zr, and only 0.4 to 0.6 of the four highest measured constants, those of Nb₂O₅, SrTa₂O₆, LaLuO₃ and a bismuth borate.", "electronic_dielectric_constant": 2.18, "static_dielectric_constant": 3.75, "mean_born_charges_e": {"B": 2.26, "O": -1.59, "Si": 3.29}}, "run_times": ["r²SCAN+rVV10 relaxation, perturbation theory with a field and Allen–Feldman sums in our DFT code (103 atoms): 420 s on 16 vCPUs (AMD EPYC)."]}